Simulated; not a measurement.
{"formula": "AgCd2CoF8", "space_group": "Cmmm", "property": "band gap", "method": {"name": "HSE06, without phonons or spin–orbit coupling", "program": "dft", "known_error": "In our tests on 44 magnetic insulators of 3d metals, HSE06 missed the measured gap, mostly an edge of absorption, by 0.7 eV on average, and was usually too wide."}, "notes": ["Whether the gap is direct is judged in the zone of the magnetic cell, which is twice as large as the crystal's primitive cell and folds its bands.", "HSE06 can hold up moments and open a false gap in a compound that is really a metal, as many with one d electron or a mixed valence are.", "The remaining notes are on the crystal's structure and ground state.", "r²SCAN+U can choose the wrong magnetic order, or give one to a crystal that really has none."], "caution": "The crystal's structure or ground state is in some doubt; see the notes after the results.", "structure": {"cell": {"a": 6.948, "b": 7.006, "c": 6.976}, "sites": [["Ag", "2a", 0, 0, 0], ["Cd", "4l", 0, 0.5, 0.2575], ["Co", "2d", 0, 0, 0.5], ["F", "4g", 0.3065, 0, 0], ["F", "4h", 0.2884, 0, 0.5], ["F", "8n", 0, 0.1864, 0.2858]], "relaxed_in": "r²SCAN+U (U = 2.3 eV on Co)", "starting_structure": "a calculated one from the Alexandria database"}, "values": {"band_gap_eV": 0.07, "gap_type": "direct", "least_direct_gap_eV": 0.07, "sizes_of_the_largest_moments_within_atomic_spheres_μB": {"Co": 2.88, "Ag": 0.44}}, "ground_state": {"method": "r²SCAN+U", "program": "dft", "energy_above_hull_meV_per_atom": 40, "band_gap_eV": 0.0, "magnetic_order": "antiferromagnetic", "kind_of_order_is_decided_in_this_method": false}, "notes_on_the_results": {"notes": ["The remaining notes are on the crystal's structure and ground state.", "The magnetic order is undecided, since the lowest states are too close to rank with confidence.", "The crystal comes out as a metal with its U, which suits insulators: a U favours moments, and an order of charges or orbitals that would open a gap can be missed."]}, "run_times": {"this_property": ["HSE06 single point with band energies, 2 runs (24 atoms, 48 k-points, spin-polarised): 4.6 min (bands at 5 k-points) and 5.3 min (bands at 4 k-points) on 16 vCPUs (Intel Xeon).", "HSE06 single point with band energies (24 atoms, 48 k-points, bands at 4 k-points, spin-polarised): 2.3 min on 32 vCPUs (Intel Xeon).", "PBEsol+U single point, 2 runs (24 atoms, 12 k-points, spin-polarised): 21 to 27 s each on 4 vCPUs (Intel Xeon).", "PBEsol+U search for the lowest filling of the orbitals (24 atoms, 12 k-points, spin-polarised, light settings): 2.4 min on 4 vCPUs (Intel Xeon).", "Together these used 4.1 vCPU-hours."]}}